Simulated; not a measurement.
{"material": "amorphous SiO₂/largely crystalline HfO₂ with an oxide layer of 50% Ca and 50% La", "family": "dipole layers between amorphous silica and largely crystalline hafnia", "design": {"dopant": "Ca", "codopant": "La", "share": 50}, "added_cations_1e14_per_cm2": {"Ca": 3.63, "La": 3.63}, "method": "Learned potentials made this structure. NEP89 quenched the two films, and PET-MAD relaxed them, and then, with every mass set to 25 u, melted the middle of the stack at 5000 K, held it at 3200 K for 4.5 ps, cooled it to 1400 K in 9 ps and then to 100 K, and relaxed it. r²SCAN at 500 eV (PAW, Γ point, dipole correction) then relaxed it for up to 12 steps, towards 0.12 eV/Å. Atoms tagged 0 stayed where the potentials put them, and those tagged 2 moved as one body. The undoped stacks' and crystalline oxides' values were calculated beforehand in the DFT code, with the same PAW files. A threshold shift is the vacuum step of a blank, which is the same stack with a layer of HfO₂, less this stack's.", "check_against_measurements": "This method missed its check: for six elements, differences between mean shifts were 0.32 V off, where 0.25 was allowed and predicting no change gives 0.44. That supports a large change's direction, and not its size. The other quantities are unchecked. No measured shift was compared for Ca.", "limits": "There is no silicon channel, gate metal or fixed charge, and the layer was put at the interface by hand. The potentials have no explicit long-range electrostatics. PET-MAD's energies favour large dipoles more than r²SCAN's do, so it probably exaggerates differences between layers. The slab's free faces can set its gap. The melt's height is fixed by an assumed volume for each oxide, which the added thickness mostly repeats.", "note": "This is one small glass. Its step scatters from glass to glass by 0.6 to 1.2 V, depending on the layer, so only the mean of many is a prediction. A state's shares are as the DFT code divides it among the atoms, and another division would give other shares.", "zero_of_the_shifts": "The blank only adds HfO₂ to HfO₂, which should shift nothing, yet its vacuum step lies 0.26 ± 0.05 V from that of the stack with no layer, for an unknown cause. So the zero of these shifts is unsure by about that much, and those from the blank were mostly more negative than the measured ones.", "threshold_shift_of_all_cells_V": {"mean": -0.722, "standard_error": 0.076, "cells": 127, "mean_from_the_stack_with_no_layer": -0.454}, "r2SCAN": {"vacuum_step_hafnia_less_silica_eV": -1.363, "slab_gap_eV": 4.008, "highest_filled_state_shares": {"O": 0.95, "Si": 0.04, "Hf": 0.0, "Ca": 0.01, "La": 0.0}, "lowest_empty_state_shares": {"O": 0.38, "Si": 0.0, "Hf": 0.61, "Ca": 0.0, "La": 0.0}, "threshold_shift_V": -0.564, "largest_force_left_eV_per_angstrom": 0.112, "dopants": {"Ca": {"effective_coordination_number": 4.35, "oxygen_bond_angstrom": 2.333, "share_of_its_oxygens_on_Si": 0.6, "share_of_its_oxygens_on_Hf": 0.55}, "La": {"effective_coordination_number": 5.78, "oxygen_bond_angstrom": 2.459, "share_of_its_oxygens_on_Si": 0.33, "share_of_its_oxygens_on_Hf": 0.67}}, "Si_O_Si_bridges": 42, "oxygens_on_one_Si": 12, "O_O_bonds": 0}, "structure_from_the_learned_potentials": {"cell_angstrom": [10.5, 10.5, 29.0], "elements": "O O O O Si O O Si Si Si O O Si O O O O Si Si O O O O O Si Si O Si O O O O O Si Si Si O Si Si Si Si O O O O O O Si O O O O O O O O O O Si Si Si O O Si O O Si O O O Si O O O O O Hf O O Hf O O O O Hf O O O O O O O Hf O Hf O Hf O O Hf O O Hf Hf Hf Hf O Hf Hf O O Hf O O Hf O O O O O O Hf Hf O Hf O O O O O Hf Hf Hf O O Hf O Hf O O Hf O O O O O O O Ca La La O O O Ca La O O Ca Ca O La", "tags": "101101000001100010010001011001010111111110001101100101011110111010010001211112222122122111112211122211121112211212122121211121121212222212211222111111111111111111", "positions_angstrom": [[2.882, 7.081, 9.877], [8.428, 9.501, 7.401], [1.269, 2.468, 9.528], [1.564, 5.682, 13.626], [6.46, 1.243, 5.924], [7.482, 6.743, 11.869], [7.334, 5.438, 5.641], [0.918, 10.482, 6.438], [5.293, 10.36, 8.169], [8.407, 6.592, 6.1], [3.147, 2.494, 6.007], [9.591, 5.329, 12.699], [6.798, 8.042, 11.148], [2.041, 4.934, 5.977], [6.105, 4.55, 7.891], [6.341, 0.931, 7.517], [5.185, 0.116, 9.758], [0.314, 2.493, 8.251], [7.405, 8.448, 8.096], [1.67, 10.054, 10.267], [0.814, 1.424, 7.161], [8.409, 8.034, 5.269], [5.873, 8.886, 7.708], [4.9, 5.355, 9.929], [0.693, 5.272, 6.845], [5.846, 1.42, 10.471], [5.546, 1.448, 12.041], [3.574, 0.929, 6.052], [9.287, 2.164, 8.644], [5.052, 2.739, 9.811], [3.861, 0.274, 7.528], [3.411, 10.202, 12.206], [2.281, 0.068, 5.54], [0.529, 9.475, 9.255], [0.1, 8.619, 13.946], [0.68, 5.174, 12.377], [3.681, 5.766, 12.078], [1.32, 6.679, 9.616], [9.002, 1.267, 9.947], [8.502, 6.475, 13.114], [1.891, 10.109, 11.891], [7.872, 6.982, 7.592], [10.147, 10.115, 5.49], [5.003, 0.852, 5.254], [6.886, 9.331, 12.093], [0.314, 7.947, 9.725], [0.218, 3.897, 7.51], [5.398, 2.111, 13.596], [1.294, 1.091, 12.387], [9.927, 5.966, 6.074], [1.153, 6.205, 8.073], [5.189, 7.712, 11.039], [7.592, 0.254, 5.264], [9.298, 7.89, 13.275], [3.555, 4.084, 8.018], [9.45, 1.76, 11.46], [1.082, 8.962, 12.703], [6.732, 9.393, 14.892], [0.079, 2.174, 12.565], [6.264, 4.364, 6.259], [4.13, 6.507, 10.753], [9.687, 10.322, 9.676], [0.939, 5.681, 10.845], [4.898, 4.13, 8.931], [7.407, 1.308, 10.168], [6.743, 2.852, 5.809], [3.355, 4.049, 6.392], [0.94, 3.534, 12.252], [0.94, 9.397, 7.642], [4.732, 4.597, 5.704], [8.635, 9.6, 5.791], [7.454, 8.371, 9.707], [4.485, 9.606, 21.93], [8.408, 7.712, 20.08], [2.219, 9.534, 18.472], [4.28, 3.266, 13.368], [6.892, 2.261, 18.66], [7.254, 0.859, 23.69], [1.956, 9.604, 21.724], [0.714, 2.606, 23.312], [7.254, 7.862, 23.702], [5.026, 0.894, 14.622], [7.254, 4.355, 23.696], [4.811, 4.36, 23.739], [4.227, 9.496, 19.031], [4.811, 7.854, 23.741], [4.49, 2.608, 21.925], [7.682, 6.023, 17.958], [6.812, 1.879, 16.699], [8.464, 4.411, 20.123], [3.21, 4.401, 20.046], [5.989, 0.448, 18.779], [5.959, 2.607, 23.319], [9.733, 9.605, 21.933], [3.866, 5.258, 14.004], [5.52, 3.671, 18.561], [9.793, 2.868, 19.577], [4.812, 0.858, 23.741], [7.205, 6.115, 21.741], [5.958, 9.606, 23.322], [0.45, 4.596, 19.437], [3.359, 7.714, 20.063], [6.042, 0.026, 16.396], [0.709, 6.107, 23.315], [2.591, 2.459, 19.485], [0.856, 9.475, 19.765], [10.212, 6.656, 17.338], [3.371, 7.856, 22.21], [5.954, 6.107, 23.322], [10.43, 4.278, 15.834], [9.932, 2.167, 14.019], [8.618, 7.858, 22.224], [0.565, 7.459, 19.773], [7.204, 9.608, 21.737], [4.095, 4.505, 17.173], [4.488, 6.108, 21.922], [10.066, 4.36, 23.743], [2.706, 4.552, 15.525], [2.007, 7.86, 23.688], [8.357, 1.142, 19.99], [9.734, 6.11, 21.929], [2.085, 6.134, 19.555], [7.639, 9.559, 19.351], [8.762, 2.903, 17.93], [3.374, 4.358, 22.207], [5.898, 8.431, 19.483], [5.317, 4.7, 15.594], [1.961, 2.609, 21.724], [2.293, 5.761, 17.612], [2.007, 4.353, 23.681], [1.03, 5.884, 15.969], [3.376, 0.857, 22.207], [8.622, 4.358, 22.222], [10.067, 0.858, 23.742], [9.737, 2.61, 21.929], [0.713, 9.604, 23.314], [7.525, 9.323, 17.341], [8.624, 0.858, 22.219], [2.007, 0.854, 23.678], [4.556, 7.066, 14.447], [9.36, 6.15, 19.079], [1.958, 6.113, 21.728], [10.065, 7.855, 23.746], [7.21, 2.612, 21.735], [0.722, 7.761, 15.154], [2.864, 2.763, 17.57], [7.817, 5.998, 14.493], [9.952, 9.926, 14.655], [4.863, 9.13, 13.382], [8.061, 0.235, 13.481], [6.039, 6.048, 19.651], [4.811, 6.259, 17.758], [3.552, 0.817, 20.053], [0.819, 1.538, 19.46], [2.77, 2.458, 11.052], [8.126, 3.75, 15.56], [9.696, 9.677, 18.791], [4.594, 9.386, 17.077], [9.738, 8.833, 16.742], [1.437, 2.686, 15.636], [6.965, 2.482, 13.903], [6.222, 7.096, 16.114]]}, "structure_after_r2SCAN": {"cell_angstrom": [10.5, 10.5, 29.0], "elements": "O O O O Si O O Si Si Si O O Si O O O O Si Si O O O O O Si Si O Si O O O O O Si Si Si O Si Si Si Si O O O O O O Si O O O O O O O O O O Si Si Si O O Si O O Si O O O Si O O O O O Hf O O Hf O O O O Hf O O O O O O O Hf O Hf O Hf O O Hf O O Hf Hf Hf Hf O Hf Hf O O Hf O O Hf O O O O O O Hf Hf O Hf O O O O O Hf Hf Hf O O Hf O Hf O O Hf O O O O O O O Ca La La O O O Ca La O O Ca Ca O La", "tags": "101101000001100010010001011001010111111110001101100101011110111010010001211112222122122111112211122211121112211212122121211121121212222212211222111111111111111111", "positions_angstrom": [[2.806, 7.15, 9.82], [8.428, 9.501, 7.401], [1.25, 2.509, 9.535], [1.38, 5.895, 13.521], [6.46, 1.243, 5.924], [7.339, 6.754, 11.809], [7.334, 5.438, 5.641], [0.918, 10.482, 6.438], [5.293, 10.36, 8.169], [8.407, 6.592, 6.1], [3.147, 2.494, 6.007], [9.423, 5.353, 12.624], [6.694, 8.068, 11.1], [2.041, 4.934, 5.977], [6.105, 4.55, 7.891], [6.341, 0.931, 7.517], [5.168, 0.117, 9.751], [0.314, 2.493, 8.251], [7.405, 8.448, 8.096], [1.61, 10.124, 10.199], [0.814, 1.424, 7.161], [8.409, 8.034, 5.269], [5.873, 8.886, 7.708], [4.872, 5.403, 9.871], [0.693, 5.272, 6.845], [5.803, 1.423, 10.465], [5.53, 1.454, 12.04], [3.574, 0.929, 6.052], [9.287, 2.164, 8.644], [5.045, 2.762, 9.826], [3.861, 0.274, 7.528], [3.361, 10.432, 12.064], [2.281, 0.068, 5.54], [0.475, 9.502, 9.234], [-0.012, 8.749, 13.798], [0.523, 5.272, 12.314], [3.489, 5.72, 11.915], [1.25, 6.726, 9.589], [8.96, 1.281, 9.928], [8.399, 6.565, 13.021], [1.835, 10.268, 11.805], [7.872, 6.982, 7.592], [10.147, 10.115, 5.49], [5.003, 0.852, 5.254], [6.78, 9.366, 12.018], [0.236, 7.979, 9.696], [0.218, 3.897, 7.51], [5.237, 2.248, 13.51], [1.23, 1.225, 12.338], [9.927, 5.966, 6.074], [1.153, 6.205, 8.073], [5.08, 7.742, 10.988], [7.592, 0.254, 5.264], [9.28, 7.932, 13.062], [3.555, 4.084, 8.018], [9.387, 1.833, 11.419], [1.042, 9.118, 12.629], [6.491, 9.664, 14.722], [-0.002, 2.268, 12.528], [6.264, 4.364, 6.259], [4.041, 6.529, 10.67], [9.621, 10.326, 9.676], [0.819, 5.72, 10.784], [4.898, 4.13, 8.931], [7.368, 1.308, 10.17], [6.743, 2.852, 5.809], [3.355, 4.049, 6.392], [0.839, 3.647, 12.267], [0.94, 9.397, 7.642], [4.732, 4.597, 5.704], [8.635, 9.6, 5.791], [7.43, 8.374, 9.697], [4.099, 9.893, 21.721], [8.047, 7.967, 19.869], [1.845, 9.808, 18.189], [4.16, 3.4, 13.157], [6.562, 2.483, 18.497], [6.868, 1.147, 23.481], [1.57, 9.891, 21.515], [0.328, 2.893, 23.103], [6.868, 8.149, 23.492], [4.712, 1.145, 14.578], [6.867, 4.642, 23.487], [4.424, 4.647, 23.529], [3.874, 9.742, 18.794], [4.424, 8.141, 23.532], [4.103, 2.895, 21.716], [7.379, 6.27, 17.747], [6.528, 2.094, 16.566], [8.111, 4.696, 19.926], [2.863, 4.688, 19.853], [5.641, 0.671, 18.586], [5.573, 2.894, 23.11], [9.346, 9.893, 21.724], [3.695, 5.387, 13.873], [5.213, 3.914, 18.418], [9.457, 3.14, 19.406], [4.426, 1.146, 23.532], [6.819, 6.402, 21.532], [5.571, 9.893, 23.113], [0.107, 4.864, 19.25], [2.968, 8.01, 19.844], [5.741, 0.258, 16.226], [0.322, 6.394, 23.106], [2.247, 2.735, 19.307], [0.535, 9.759, 19.539], [9.947, 6.841, 17.153], [2.985, 8.143, 22.0], [5.567, 6.394, 23.113], [10.218, 4.437, 15.704], [9.812, 2.256, 13.961], [8.232, 8.145, 22.014], [0.208, 7.739, 19.557], [6.817, 9.895, 21.528], [3.842, 4.709, 17.005], [4.102, 6.396, 21.713], [9.68, 4.647, 23.534], [2.489, 4.686, 15.358], [1.621, 8.147, 23.479], [8.01, 1.417, 19.8], [9.348, 6.397, 21.72], [1.731, 6.409, 19.343], [7.294, 9.79, 19.15], [8.432, 3.181, 17.77], [2.988, 4.645, 21.998], [5.534, 8.674, 19.271], [5.111, 4.865, 15.448], [1.574, 2.896, 21.515], [2.034, 5.959, 17.432], [1.621, 4.64, 23.472], [0.806, 6.05, 15.806], [2.99, 1.144, 21.998], [8.236, 4.646, 22.012], [9.681, 1.145, 23.532], [9.35, 2.897, 21.72], [0.326, 9.891, 23.105], [7.215, 9.497, 17.159], [8.238, 1.145, 22.01], [1.621, 1.142, 23.469], [4.382, 7.2, 14.221], [9.041, 6.406, 18.884], [1.572, 6.4, 21.519], [9.679, 8.142, 23.536], [6.823, 2.899, 21.526], [0.59, 7.954, 15.055], [2.589, 2.981, 17.416], [7.708, 6.212, 14.433], [9.742, 10.025, 14.467], [4.728, 9.249, 13.202], [7.906, 0.409, 13.319], [5.717, 6.281, 19.447], [4.51, 6.493, 17.544], [3.173, 1.072, 19.845], [0.474, 1.815, 19.252], [2.727, 2.699, 11.106], [7.902, 3.961, 15.468], [9.361, 9.951, 18.6], [4.29, 9.592, 16.864], [9.498, 9.034, 16.57], [1.192, 2.809, 15.525], [6.794, 2.613, 13.848], [5.995, 7.331, 15.963]]}, "run_times": ["melt and quench of 2 cells with the learned potential PET-MAD, 64 runs (162 atoms): 2,109 to 5,651 s each on 4 vCPUs (AMD EPYC, Intel Xeon).", "r²SCAN relaxation, 128 runs (162 atoms): 99 to 1,797 s each on 16 vCPUs (AMD EPYC, Intel Xeon).", "HSE06 single point, 4 runs (162 atoms): 420 to 709 s each on 16 vCPUs (AMD EPYC)."]}